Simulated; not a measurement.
{"formula": "ZrPS", "space_group": "P4/nmm", "property": "relaxed structure and formation energy", "method": {"name": "r²SCAN", "program": "dft", "known_error": "On compounds other than oxides and halides in our tests, it missed measured formation enthalpies by 0.06 eV per atom and volumes by 1.6% on average. Its competing phases and elements may have used any of our builds. Put on one zero, their energies agreed within 0.13 meV per atom in nine of ten, but about one magnetic run in fifty ended in another state."}, "notes": ["A learned potential took the relaxation's first steps, and DFT finished it. No distortion of lower symmetry was looked for, except any that an order of spins or orbitals brings, so the crystal may be unstable against one.", "The hull is built from a list of measured and predicted phases of these elements, in the same method. Most of those were relaxed by a learned potential and then loosely by DFT, which in a few left the potential's cell as it was.", "In our tests the cohesive energies of 22 transition metals missed by 0.4 eV per atom on average, and a compound carries its elements' errors in proportion.", "The states at the Fermi level are averaged over about 0.1 eV."], "structure": {"origin_choice": 2, "cell": {"a": 3.616, "c": 7.819}, "sites": [["Zr", "2c", 0.25, 0.25, 0.2564], ["P", "2a", 0.75, 0.25, 0], ["S", "2c", 0.25, 0.25, 0.6257]], "relaxed_in": "r²SCAN", "before_relaxation": {"source": "a calculated one from the Alexandria database", "space_group": "P4/nmm", "origin_choice": 2, "cell": {"a": 3.604, "c": 7.916}, "sites": [["Zr", "2c", 0.25, 0.25, 0.2561], ["P", "2a", 0.75, 0.25, 0], ["S", "2c", 0.25, 0.25, 0.6241]]}}, "values": {"formation_energy_eV_per_atom": -1.406, "energy_above_hull_meV_per_atom": 67, "cohesive_energy_eV_per_atom": 5.42, "band_gap_eV": 0.0, "states_at_fermi_level_per_eV_per_atom": 0.32, "unenhanced_sommerfeld_coefficient_mJ_per_K2_per_mol_of_atoms": 0.74, "density_g_per_cm3": 5.01, "volume_Å3_per_atom": 17.03, "magnetic_order": "none", "dimensions_of_bonding": 3, "is_polar": false, "nearest_neighbours_Å": {"P–P": 2.56, "Zr–P": 2.7, "Zr–S": 2.72}, "neighbours": {"Zr": "4 P at 2.70 Å and 5 S (4 at 2.72 and 1 at 2.89 Å)", "P": "4 P at 2.56 Å and 4 Zr at 2.70 Å", "S": "5 Zr (4 at 2.72 and 1 at 2.89 Å)"}, "shortest_distances_of_other_pairs_Å": {"Zr–Zr": 3.62}, "lowest_mixture_of_other_formulas": [{"formula": "ZrP2", "space_group": "Pnma", "share_of_atoms": 0.5, "formation_energy_eV_per_atom": -1.085, "structure_is_from": "the Materials Project"}, {"formula": "ZrS2", "space_group": "P-3m1", "share_of_atoms": 0.5, "formation_energy_eV_per_atom": -1.793, "structure_is_from": "the Materials Project"}], "energy_above_that_mixture_meV_per_atom": 32}, "notes_on_the_results": {"notes": ["Through its 4 P and 5 S, Zr shares faces with 4 Zr, edges with 8 Zr, and corners with 4 Zr.", "The formation energy is relative to ω-Zr (lower in r²SCAN than its usual form), black P (measured enthalpies usually start from red P or else from white P, which lies higher) and orthorhombic S₈.", "The crystal lies 67 meV per atom above another structure of this formula, one from Alexandria in space group Immm. That structure has a formation energy of −1.473 eV per atom and 18.1 Å³ per atom, and is listed with 6 atoms in its primitive cell. On its own mesh of k-points, that structure's gap is zero in r²SCAN.", "No lower state came from starting with parallel spins."]}, "run_times": {"relaxation_and_ground_state": ["The learned potential PET-MAD, first guess at the structure, which DFT may not use (6 atoms): 19 s on 4 vCPUs (AMD EPYC).", "r²SCAN single point, 5 runs (6 atoms): from 6 s (100 k-points, spin-polarised) to 13 s (968 k-points) on 4 vCPUs (Intel Xeon), summing to 51 s.", "r²SCAN relaxation (6 atoms, 384 k-points, 6 steps): 16 s on 4 vCPUs (Intel Xeon).", "r²SCAN relaxation (6 atoms, 968 k-points, 4 steps): 8 s on 16 vCPUs (Intel Xeon).", "r²SCAN single point with band energies (6 atoms, 432 k-points, bands at 205 k-points): 16 s on 4 vCPUs (Intel Xeon).", "Together these used 8.9 vCPU-minutes."]}}